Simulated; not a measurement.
{"formula": "Fe2B", "space_group": "I4/mcm", "property": "relaxed structure and ground state", "method": {"name": "RPBE", "program": "dft", "in_general": "The crystal is relaxed with density functional theory in a plane-wave PAW code, using RPBE, a GGA functional, with spin. DFT starts from a learned potential's guess (PET-MAD or PET-OMat) where that lies near the starting structure, and from the starting structure too where the guess goes far. A few collinear magnetic orders are tried wherever a moment survives, and the relaxation keeps the starting symmetry unless such an order lowers it. All this is at 0 K, for perfectly ordered crystals, without zero-point energy, spin–orbit coupling, a Hubbard U or long-range dispersion forces."}, "structure": {"cell": {"a": 5.097, "c": 4.273}, "sites": [["Fe", "8h", 0.1673, 0.6673, 0], ["B", "4a", 0, 0, 0.25]], "relaxed_in": "RPBE", "starting_structure": "a measured one from the Crystallography Open Database", "before_relaxation": {"space_group": "I4/mcm", "cell": {"a": 5.109, "c": 4.249}, "sites": [["Fe", "8h", 0.1661, 0.6661, 0], ["B", "4a", 0, 0, 0.25]]}}, "values": {"volume_Å3_per_atom": 9.25, "density_g_per_cm3": 7.33, "formation_energy_eV_per_atom": -0.29, "band_gap_eV": 0.0, "magnetic_order": "ferromagnetic", "net_spin_moment_μB_per_formula_unit": 3.93, "largest_atomic_spin_moment_μB": 2.02}, "measured": ["Measured at an unlisted temperature: a = 5.109 Å and c = 4.249 Å (Anisotropy in single-crystal refractory compounds, Proceedings of an international symposium 1, 3, 1968; COD 1511153). The relaxed volume is 0.1% larger. In the measured cell, the relaxed fractional coordinates put every atom within 0.01 Å of its measured place."], "notes_on_the_results": {"notes": ["Relaxed Fe₂B: space group I4/mcm, 6 atoms in the primitive cell, 9.25 Å³ per atom, 7.33 g/cm³", "Neighbours: Fe has 4 B at 2.18 Å and 11 Fe at 2.41 to 2.73 Å. B has 2 B at 2.14 Å and 8 Fe at 2.18 Å.", "Formation energy: −0.290 eV per atom, from ferromagnetic bcc Fe (space group Im-3m) and α-rhombohedral B (space group R-3m).", "Magnetism: ferromagnetic, with a net moment of 3.93 μB per formula unit (μ₀M = 1.649 T). The moments within atomic spheres, whose radii are about 0.4 of each atom's shortest bond and so grow with it, are Fe 2.02, B −0.13 μB.", "This is the lowest state found from 15 collinear starts. On the structure relaxed from parallel spins, rougher runs with fewer k-points give the states these energies in meV per Fe, by the share of Fe–Fe pairs that are opposed: parallel, 0; none at 2.41 Å, half at 2.45 Å, none at 2.68 Å and half at 2.73 Å, +94; none at 2.41 Å, half at 2.45 Å, half at 2.68 Å and none at 2.73 Å, +117; none at 2.41 Å, half at 2.45 Å, half at 2.68 Å and all at 2.73 Å (1.4 to 1.7 μB on Fe), +148; all at 2.41 Å, none at 2.45 Å, half at 2.68 Å and half at 2.73 Å, +152. With each relaxed and with the full k-points, the best other state of short period lies 107 meV per Fe higher. An order that turns over less often, as with two layers up and two down, or unevenly, as with one spin in four, lies closer to parallel spins, at +94 meV per Fe in the rougher runs, but isn't counted as the best other state. The list leaves out further states, from +169 up.", "Band gap (RPBE): none, so it is a metal. The density of states at the Fermi level, averaged over about 0.1 eV, is 0.67 per eV per atom. Its spin polarisation is 19%, in favour of the minority spin."]}, "run_times": {"this_calculation": ["RPBE single point, 17 runs: from 4 s (6 atoms, 192 k-points, spin-polarised) to 12 s (6 atoms, 12×12×12 k-mesh, spin-polarised) on 4 vCPUs, summing to 2.2 min.", "RPBE single point (12 atoms, 864 k-points, spin-polarised): 7 s on 16 vCPUs (AMD EPYC).", "RPBE relaxation (6 atoms, 9×9×9 k-mesh, spin-polarised, 6 steps): 9 s on 4 vCPUs (AMD EPYC).", "RPBE relaxation, 2 runs (12 atoms, spin-polarised): 7 s (300 k-points, 7 steps) and 8 s (375 k-points, 8 steps) on 16 vCPUs (AMD EPYC).", "RPBE single point with band energies (6 atoms, 12×12×12 k-mesh, bands at 349 k-points, spin-polarised): 13 s on 4 vCPUs (AMD EPYC).", "Together these used 16 vCPU-minutes."]}}